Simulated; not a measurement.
{"fragment": "HN(CH3)2", "formula": "C2H7N", "face": "TiN(100)", "about": "Part of a network of reactions for the thermal atomic layer deposition of TiN on itself. The slab was cut from the crystal at rev-vdW-DF2's lattice (a = 4.230 Å), and is 6.4 Å thick, with its lowest 50% of atoms held and N and Ti outermost. In rev-vdW-DF2 it had the lowest surface energy of 6 endings with the film's own formula, of 6 low-index faces that aren't polar, each in its smallest cell. In rev-vdW-DF2's tests of this slab with Cl, CO and an adatom, a finer k-mesh than the energies' moved an energy of adsorption by up to 0.03 eV (1.4%), a wider cell (where the site was the same) by 0.010 eV (0.5%), and more held layers by 0.12 eV (6.2%), where the percentages are of those energies' mean size. Its low work function can bring the program's warning of density in the vacuum, but 7.5 Å more vacuum moved the energies of NH₃, NH₂ and Br by under 0.001 eV (0.1% of their binding). Vibrations are taken on a rigid slab, so by the reduced mass the stretch of a bond to one of its N, other than H's, can be a quarter or more too low.", "method": "Plane-wave PAW DFT. rev-vdW-DF2 made the structures and vibrations, from starts that learned potentials proposed, and r²SCAN+rVV10, optB88-vdW and RPBE are single points on those structures. optB88-vdW is close kin to rev-vdW-DF2, so their agreement shows little, and RPBE has no dispersion, so it binds large fragments too weakly. A star marks what is adsorbed. Each fragment is alone in its cell on a clean face, where a film that grows is crowded and rough. Energies are electronic, with no zero-point energy unless they say so. The slab is Ti48N48, with its lowest 48 atoms held, in a cell of 1.07 nm² by 22.5 Å, with a dipole correction. Its k-mesh is 2×2 shifted for structures and 3×3 for energies, which are extrapolated from a Gaussian smearing of 0.2 eV. Each energy had a search for lower electronic states. rev-vdW-DF2's also tested for a magnet, and the other methods have spin only where it found one. Free molecules and solids were relaxed in rev-vdW-DF2 too, in cells and meshes of their own, and each method has one cutoff for them and the slab. Atoms count as bonded within 1.22 times the sum of their covalent radii plus 0.1 Å, and hollows of different stacking aren't told apart. Wavenumbers are with the slab held still, so by the reduced mass the stretch of a bond to one of its atoms is too low, by up to about half where that atom is much the lighter.", "search": "The learned potential PET-MAD relaxed 112 starts, which were made by docking it at random sites. It then tried 64 changes to the lowest. Another learned potential relaxed 144 more starts. DFT relaxed 2 of the proposed structures.", "known_errors": ["Against 9 binding energies of H, O and small molecules on Ru, Rh and Ir, derived from measurements, the mean absolute error was 0.33 eV (29% of the mean size) in rev-vdW-DF2, 0.49 (43%) in r²SCAN+rVV10, 0.33 (29%) in optB88-vdW and 0.29 (25%) in RPBE. In rev-vdW-DF2, all of them were too strong. RPBE's error is mostly that of NH₃ and two alkanes, which it binds too weakly or not at all. In rev-vdW-DF2, 7 differences between them of over 0.2 eV (0.61 on average) were 25% off, and 100% had the right sign. So rev-vdW-DF2 missed our pass mark (0.2 eV and 25%, with differences under 50% off and 85% right in sign). Trends between faces are barely tested. No measured case had a halogen, a precursor or a large ligand, or was on Mo or a compound.", "A random 75 early fragments were searched again, about three times as hard and from another seed. In rev-vdW-DF2 that found a state over 0.1 eV lower (3% of a mean formation energy) in 6 of them, by at most 0.8 eV. The larger ones among them had had about 50 to 65 starts on PET-MAD, where later ones have 112."], "adsorption_energy_eV": {"reaction": "HN(CH3)2(g) → HN(CH3)2*", "rev-vdW-DF2": -1.03, "r²SCAN+rVV10": -1.15, "optB88-vdW": -1.12, "RPBE": -0.19, "range": "0.96 eV, 110% of their mean size (0.12 eV without RPBE)", "signs": "agree"}, "formation_energy_eV": {"reaction": "2 CH4(g) + NH3(g) → HN(CH3)2* + 2 H2(g)", "rev-vdW-DF2": 0.86, "r²SCAN+rVV10": 0.96, "optB88-vdW": 0.76, "RPBE": 2.0, "range": "1.24 eV, 108% of their mean size (0.20 eV without RPBE)", "signs": "agree"}, "desorption": {"about": "Whole, by detailed balance with an ideal gas, assuming that every collision sticks with no barrier, on 15 sites a nm². It may react sooner. The adsorbate's atoms vibrate harmonically on a rigid slab, with imaginary modes and those under 50 cm⁻¹ raised to that, which understates the entropy of what is loosely bound.", "°C": [200, 300, 400], "rev-vdW-DF2_zero_point_change_on_adsorbing_eV": 0.07, "free_energy_of_adsorption_at_10_Pa_eV": {"rev-vdW-DF2": [0.26, 0.51, 0.76], "r²SCAN+rVV10": [0.14, 0.4, 0.64], "optB88-vdW": [0.17, 0.42, 0.67]}, "log10_rate_constant_per_s": {"rev-vdW-DF2": [6.9, 8.6, 9.7], "r²SCAN+rVV10": [5.6, 7.5, 8.8], "optB88-vdW": [5.9, 7.7, 9.0], "range": [1.3, 1.1, 0.9]}, "unbound_at_this_structure_or_too_weakly_bound_for_a_rate_in": ["RPBE"]}, "in_rev-vdW-DF2": {"bonded": "N to 1 Ti", "bonds_to_the_slab_Å": {"N5–Ti(s)": [2.35]}, "own_bonds_Å": {"C1–N5": 1.47, "N5–C7": 1.47}, "bader_charge_e": -0.0, "bader_charges_e": {"C1": 0.33, "N5": -0.99, "C7": 0.31}, "work_function_eV": {"clean": 3.17, "with_it": 2.61}, "d_band_centre_of_the_bonded_atoms_when_clean_eV": 0.79, "largest_move_of_a_slab_atom_Å": 0.1, "wavenumbers_cm-1": "41 76 82 170 211 235 251 342 425 869 935 993 1048 1107 1169 1223 1379 1400 1406 1423 1442 1449 1454 2902 2905 2982 2985 3016 3018 3334", "structure_Å": "C1 0.00 0.00 3.00; H2 0.72 0.72 2.59; H3 -1.01 0.41 2.85; H4 0.18 -0.11 4.09; N5 0.11 -1.28 2.29; H6 1.09 -1.59 2.35; C7 -0.73 -2.31 2.93; H8 -0.52 -3.29 2.47; H9 -0.55 -2.38 4.02; H10 -1.79 -2.06 2.76; Ti(s) 0.01 -1.21 -0.05"}, "run_times": ["a search for a fragment's poses with the learned potential PET-MAD (106 atoms): 359 s on 16 vCPUs (AMD EPYC).", "relaxations with a learned potential, and not DFT (106 atoms): 20 s on one shared H100.", "rev-vdW-DF2 relaxation of a slab, 3 runs (96 to 106 atoms): 72 to 238 s each on 16 vCPUs (AMD EPYC, Intel Xeon).", "rev-vdW-DF2 single point on a slab, with a search for lower electronic states, 3 runs (96 to 106 atoms): 50 to 395 s each on 16 vCPUs (AMD EPYC, Intel Xeon).", "r²SCAN+rVV10 single point on a slab, with a search for lower electronic states, 2 runs (96 to 106 atoms): 131 to 137 s each on 16 vCPUs (AMD EPYC).", "optB88-vdW single point on a slab, with a search for lower electronic states, 2 runs (96 to 106 atoms): 69 to 105 s each on 16 vCPUs (AMD EPYC, Intel Xeon).", "RPBE single point on a slab, with a search for lower electronic states, 2 runs (96 to 106 atoms): 41 to 47 s each on 16 vCPUs (AMD EPYC, Intel Xeon).", "rev-vdW-DF2 force constants of an adsorbate by finite differences in the DFT code, 2 runs (106 atoms): 550 to 985 s each on 16 vCPUs (Intel Xeon)."]}